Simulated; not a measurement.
{"formula": "KHg(SO4)2", "space_group": "P-3", "property": "magnetic ground state among collinear orders", "method": {"name": "r²SCAN", "program": "dft", "known_error": "On oxides and halides that come out as metals without a U in our tests, it told rightly whether a magnet has a net moment or is an antiferromagnet in 25 of 44, and gave moments to 32 of 38 that have no magnetic order. Its competing phases and elements may have used any of our builds. Put on one zero, their energies agreed within 0.13 meV per atom in nine of ten, but about one magnetic run in fifty ended in another state."}, "notes": ["The moments are spins alone, and a site's is that within a sphere whose radius is about 0.4 of its atom's shortest bond.", "A label such as O1 counts that element's sites, in the structure's order.", "The values with spin–orbit coupling rest on a further run, with no atom moved and the spins started along c. All the others leave it out.", "Without a U, r²SCAN can turn an insulating oxide or halide with moments into a metal.", "r²SCAN can give a metal moments that are too large, or that the real one lacks, and can choose the wrong order."], "caution": "Some of these results are doubtful; see the notes after them.", "structure": {"cell": {"a": 4.911, "c": 8.371}, "sites": [["K", "1a", 0, 0, 0], ["Hg", "1b", 0, 0, 0.5], ["S", "2d", "1/3", "2/3", 0.2646], ["O", "2d", "1/3", "2/3", 0.0905], ["O", "6g", 0.0475, 0.3819, 0.3251]], "relaxed_in": "r²SCAN", "starting_structure": "a calculated one from the Alexandria database"}, "values": {"magnetic_order": "ferromagnetic", "kind_of_order_is_decided_in_this_method": false, "net_moment_μB_per_formula_unit": 1.0, "magnetisation_T": 0.067, "site_moments_μB": {"Hg": 0.11, "O1": 0.05, "O2": 0.1}, "spin_polarisation_at_fermi_level_percent": -100, "whole_band_gap_of_the_insulating_spin_eV": 3.99, "with_spin_orbit": {"net_spin_moment_μB_per_formula_unit": 0.99}, "without_it_on_the_same_k_points": {"net_spin_moment_μB_per_formula_unit": 1.0}, "list_of_orders": [{"order": "parallel spins", "energy_meV_per_magnetic_atom": 0}, {"order": "no moments", "energy_meV_per_magnetic_atom": 63}]}, "ground_state": {"method": "r²SCAN", "program": "dft", "energy_above_hull_meV_per_atom": 90}, "notes_on_the_results": {"notes": ["By their coarse meshes of k-points, the list's energies can be several meV off.", "The polarisation is averaged over about 0.1 eV, and is negative since it favours the minority spin.", "The magnetic order is undecided, since a rougher run with opposed spins, which are slight within the atomic spheres, ended near or below parallel spins and wasn't followed up. The values are for the lowest of the other states.", "No state is clearly lower than this one, of those found from five collinear starts. The list's distances and energies, per Hg, are from rougher runs with fewer k-points, on the structure relaxed from parallel spins. With the full k-points, and relaxed only where that promised a gain, the best other state lies 63 meV per Hg higher. One rougher run, whose opposed spins are slight within the atomic spheres, ended 3.7 meV per Hg above parallel spins, and isn't counted among the other states. So parallel spins may lead by less or not at all.", "The ground state's Fermi level lies about 0.2 eV below a gap of about 3.5 eV, with 1 hole between them for every 12 atoms. It is a half-metal, with its gap in the majority spin."]}}